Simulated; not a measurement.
{"formula": "C14H18ClNO3", "space_group": "P-1", "property": "refractive index and optical absorption", "method": {"name": "r²SCAN+rVV10 by independent particles, moved to HSE06's gap, without excitons, local fields, phonons or spin–orbit coupling", "program": "dft", "known_error": "In our tests on three crystals of molecules or rare-gas atoms the refractive index was 6 to 9% too high, partly because their relaxed cells are denser than the measured ones."}, "notes": ["Local fields, which are strong in a molecule or a molecular ion, would lower the index most along its bonds, and can halve the birefringence, though they hardly changed a carbonate's.", "The onsets rest on HSE06's gap, which is too narrow in such crystals, and leave out excitons, which lower a real edge and so take back much of that error, or reverse it. In our two tests, that gap lay 0.3 and 0.4 eV above the measured edge of absorption.", "Coordinates of k are in the reciprocal axes of the conventional cell.", "The remaining notes are on the crystal's structure and ground state.", "In a crystal of molecules, the gap in r²SCAN+rVV10 was typically 35 to 45% narrower than by G₀W₀ in our tests."], "caution": "Some of these results are doubtful; see the notes after them.", "structure": {"cell": {"a": 6.687, "b": 9.869, "c": 11.063, "alpha": 86.61, "beta": 78.77, "gamma": 73.64}, "sites": [["C", "2i", 0.0109, 0.3218, 0.0458], ["C", "2i", 0.0426, 0.3683, 0.1542], ["C", "2i", 0.0678, 0.1291, 0.5555], ["C", "2i", 0.0697, 0.2768, 0.5764], ["C", "2i", 0.1152, 0.1845, 0.0067], ["C", "2i", 0.1807, 0.2793, 0.2251], ["C", "2i", 0.2495, 0.0941, 0.0757], ["C", "2i", 0.2818, 0.3127, 0.5352], ["C", "2i", 0.2843, 0.1408, 0.1837], ["C", "2i", 0.3713, 0.2656, 0.4008], ["C", "2i", 0.4298, 0.2399, 0.6212], ["C", "2i", 0.4251, 0.6935, 0.6517], ["C", "2i", 0.4564, 0.7403, 0.1938], ["C", "2i", 0.4747, 0.628, 0.1032], ["H", "2i", 0.0417, 0.5252, 0.8137], ["H", "2i", 0.077, 0.8911, 0.3928], ["H", "2i", 0.0932, 0.608, 1.0088], ["H", "2i", 0.0716, 0.1173, 0.4573], ["H", "2i", 0.1449, 0.4365, 0.344], ["H", "2i", 0.2094, 0.0518, 0.5768], ["H", "2i", 0.2495, 0.4271, 0.543], ["H", "2i", 0.2932, 0.7851, 0.2394], ["H", "2i", 0.3269, -0.013, 0.0445], ["H", "2i", 0.3, 0.7428, 0.5996], ["H", "2i", 0.3898, 0.0679, 0.236], ["H", "2i", 0.3597, 0.4217, 0.9361], ["H", "2i", 0.3676, 0.7284, 0.7473], ["H", "2i", 0.4034, 0.1509, 0.399], ["H", "2i", 0.395, 0.6766, 0.0278], ["H", "2i", 0.4009, 0.5473, 0.1466], ["H", "2i", 0.4533, 0.579, 0.6501], ["H", "2i", 0.5215, 0.8249, 0.151], ["O", "2i", 0.089, 0.6338, 0.3773], ["O", "2i", 0.4197, 0.3245, 0.7129], ["O", "2i", 0.4613, 0.8815, 0.39], ["N", "2i", 0.2, 0.3298, 0.3342], ["Cl", "2i", 0.0813, 0.1247, 0.8688]], "relaxed_in": "r²SCAN+rVV10", "starting_structure": "a measured one from the Crystallography Open Database"}, "values": {"refractive_index_at_long_wavelengths": 1.68, "electronic_permittivity": 2.82, "refractive_index_at_589_nm": 1.72, "refractive_index_at_589_nm_by_polarisation": {"at 41° from a": 1.54, "at 50° from b": 1.73, "at 25° from c": 1.86}, "birefringence_at_long_wavelengths": 0.275, "birefringence_at_589_nm": 0.317, "abbe_number": 24, "onset_of_direct_absorption_at_1_per_μm_eV": 3.57, "onset_above_band_gap_eV": 0.04, "onset_of_direct_absorption_at_10_per_μm_eV": 4.43, "direct_absorption_at_589_nm_per_μm": 0, "efficiency_of_an_ideal_solar_cell_0.5_μm_thick_by_direct_absorption_percent": 0.9}, "ground_state": {"method": "r²SCAN+rVV10", "program": "dft", "energy_above_hull_meV_per_atom": 195, "magnetic_order": "none"}, "notes_on_the_results": {"notes": ["Every transition is moved up by 0.92 eV, which makes the least direct gap 3.57 eV, as in HSE06. The band gap in HSE06 is 3.53 eV, and without phonons nothing is absorbed between the two.", "The transition across r²SCAN+rVV10's least direct gap, at the zone-boundary point k = (0.5, 0.5, 0), is weak: its Kane energy 2|p|²/m is 0.12 eV, as a mean over polarisations. The first transition at that point whose mean Kane energy is 1 eV or more lies 1.45 eV higher.", "Some polarisation reaches 1 per μm at 3.57 eV, but from 3.93 to 4.33 eV none does, and only at 5.22 eV do they all. The first polarisation lies at 5° from c and the last at 37° from b, 65° apart. In between, the strongest absorption falls back to 0.00 per μm, at 4.06 eV.", "Up to 11 eV, the mean ε₂, smoothed by 0.1 eV, has 7 peaks, of which the lowest in energy and the most prominent are 0.57 at 3.7 eV, 3.5 at 5.1 eV, 1.9 at 6.2 eV and 1.6 at 8.2 eV.", "A weaker band lies below the main absorption, and the onset at 1 per μm may be either's.", "The remaining notes are on the crystal's structure and ground state.", "Its volume ends 9% smaller than in the measured structure from which it began. The calculation leaves out thermal and zero-point expansion."]}, "run_times": {"this_property": ["HSE06 single point with band energies (74 atoms, 16 k-points, bands at 4 k-points): 57 s on 32 vCPUs (Intel Xeon).", "r²SCAN+rVV10 single point with independent-particle optics (74 atoms, 32 k-points, 275 bands, k·p interpolation between the k-points): 82 s on 16 vCPUs (Intel Xeon).", "r²SCAN+rVV10 single point with independent-particle optics (74 atoms, 32 k-points, 1 k-point for the optics, 102 empty bands): 47 s on 16 vCPUs (Intel Xeon).", "Together these used 65 vCPU-minutes."]}}